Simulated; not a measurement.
{"formula": "Mg2NiIn8", "space_group": "P4/mmm", "property": "electric field gradients and quadrupole couplings", "method": {"name": "r²SCAN", "program": "our DFT code", "known_error": "In our tests on 74 crystals, 83 quadrupole couplings of various elements lay typically 10% from the measured ones, and within 25% four times in five, though small ones can be far off."}, "notes": ["The gradients are for atoms at rest. Vzz is the tensor's principal value of largest size. A coupling is the size of eQVzz/h, for the isotope's tabulated quadrupole moment Q (Stone, IAEA, INDC(NDS)-0833, 2021). A site's number counts its element's sites in the structure's order.", "Spin–orbit coupling is left out, which can move the gradients at and beside In. In our tests it moved some heavy elements' by next to nothing, and Bi's in Bi₂Se₃ by over half.", "The gradient at Ni is less sure than the known error says. In our repeats of gradients over 0.3 × 10²¹ V/m² that passed our other checks, our DFT code's and VASP's sizes differed by over a quarter at 17 of 48 sites of Ni and 12 of 44 of Ir, against 4% of all others."], "caution": "Some of these results are doubtful; see the notes after them.", "structure": {"cell": {"a": 4.494, "c": 12.421}, "sites": [["Mg", "2g", 0, 0, 0.3104], ["Ni", "1a", 0, 0, 0], ["In", "2e", 0, 0.5, 0.5], ["In", "2h", 0.5, 0.5, 0.3052], ["In", "4i", 0, 0.5, 0.1211]], "relaxed_in": "r²SCAN", "starting_structure": "a calculated one from the Alexandria database"}, "values": {"sites": {"Mg": {"Vzz_1e21_V_per_m2": 0.48, "asymmetry": 0.0, "isotope": "25Mg", "quadrupole_coupling_size_MHz": 2.29, "highest_NQR_line_MHz": 0.687}, "Ni": {"Vzz_1e21_V_per_m2": -0.04, "asymmetry": 0.0, "isotope": "61Ni", "quadrupole_coupling_size_MHz": 0.164, "highest_NQR_line_MHz": 0.082}, "In1": {"Vzz_1e21_V_per_m2": -4.09, "asymmetry": 0.47, "Vzz_axis": "at right angles to c", "isotope": "115In", "quadrupole_coupling_size_MHz": 76.3, "highest_NQR_line_MHz": 12.5}, "In2": {"Vzz_1e21_V_per_m2": 3.23, "asymmetry": 0.0, "Vzz_axis": "along c", "isotope": "115In", "quadrupole_coupling_size_MHz": 60.2, "highest_NQR_line_MHz": 10.0}, "In3": {"Vzz_1e21_V_per_m2": 11.0, "asymmetry": 0.85, "Vzz_axis": "at right angles to c", "isotope": "115In", "quadrupole_coupling_size_MHz": 206, "highest_NQR_line_MHz": 32.2}}}, "ground_state": {"method": "r²SCAN", "program": "our DFT code", "energy_above_hull_meV_per_atom": 35, "magnetic_order": "none"}, "notes_on_the_results": {"notes": ["By Löwdin's projections, In1's p orbital along the axis of Vzz holds 0.77 electrons, and the two across it 0.67 each on average; In2's p orbital along the axis of Vzz holds 0.64 electrons, and the two across it 0.81 each on average; In3's p orbital along the axis of Vzz holds 0.58 electrons, and the two across it 0.78 each on average. These counts move charge from anions to cations, so they compare only between sites with like neighbours, and to about 0.03 electron. In our tests an imbalance of under 0.2 electron followed the gradient poorly.", "At Mg and Ni, a coarser mesh of k-points may change the gradient by up to a quarter, or by 0.04 × 10²¹ V/m² where it is small.", "Where the asymmetry is near 1, Vzz's sign and axis say little."]}, "run_times": {"this_property": ["Our DFT code, r²SCAN single point with electric field gradients (11 atoms, 768 k-points): 12 s on 16 vCPUs (AMD EPYC).", "Our DFT code, r²SCAN single point with electric field gradients (11 atoms, 384 k-points): 25 s on 4 vCPUs (AMD EPYC).", "Our DFT code, r²SCAN single point (11 atoms, 384 k-points): 28 s on 4 vCPUs (AMD EPYC).", "Together these used 6.7 vCPU-minutes."]}}